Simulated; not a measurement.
{"material": "amorphous SiO₂/largely crystalline HfO₂ with an oxide layer of 50% Ca and 50% V", "family": "dipole layers between amorphous silica and largely crystalline hafnia", "design": {"dopant": "V", "codopant": "Ca", "share": 50}, "added_cations_1e14_per_cm2": {"Ca": 3.63, "V": 3.63}, "method": "Learned potentials made this structure. NEP89 quenched the two films, and PET-MAD relaxed them, and then, with every mass set to 25 u, melted the middle of the stack at 5000 K, held it at 3200 K for 4.5 ps, cooled it to 1400 K in 9 ps and then to 100 K, and relaxed it. r²SCAN at 500 eV (PAW, Γ point, dipole correction) then relaxed it for up to 12 steps, towards 0.12 eV/Å. Atoms tagged 0 stayed where the potentials put them, and those tagged 2 moved as one body. The undoped stacks' and crystalline oxides' values were calculated beforehand in the DFT code, with the same PAW files. A threshold shift is the vacuum step of a blank, which is the same stack with a layer of HfO₂, less this stack's.", "check_against_measurements": "This method missed its check: for six elements, differences between mean shifts were 0.32 V off, where 0.25 was allowed and predicting no change gives 0.44. That supports a large change's direction, and not its size. The other quantities are unchecked. No measured shift was compared for Ca. No measured shift was compared for V.", "limits": "There is no silicon channel, gate metal or fixed charge, and the layer was put at the interface by hand. The potentials have no explicit long-range electrostatics. PET-MAD's energies favour large dipoles more than r²SCAN's do, so it probably exaggerates differences between layers. The slab's free faces can set its gap. The melt's height is fixed by an assumed volume for each oxide, which the added thickness mostly repeats.", "note": "This is one small glass. Its step scatters from glass to glass by 0.6 to 1.2 V, depending on the layer, so only the mean of many is a prediction. A state's shares are as the DFT code divides it among the atoms, and another division would give other shares.", "zero_of_the_shifts": "The blank only adds HfO₂ to HfO₂, which should shift nothing, yet its vacuum step lies 0.26 ± 0.05 V from that of the stack with no layer, for an unknown cause. So the zero of these shifts is unsure by about that much, and those from the blank were mostly more negative than the measured ones.", "threshold_shift_of_all_cells_V": {"mean": -0.454, "standard_error": 0.074, "cells": 126, "mean_from_the_stack_with_no_layer": -0.197}, "r2SCAN": {"vacuum_step_hafnia_less_silica_eV": -1.33, "slab_gap_eV": 1.357, "highest_filled_state_shares": {"O": 0.94, "Si": 0.04, "Hf": 0.0, "V": 0.0, "Ca": 0.02}, "lowest_empty_state_shares": {"O": 0.25, "Si": 0.01, "Hf": 0.01, "V": 0.72, "Ca": 0.0}, "threshold_shift_V": 0.563, "largest_force_left_eV_per_angstrom": 0.091, "dopants": {"Ca": {"effective_coordination_number": 4.71, "oxygen_bond_angstrom": 2.311, "share_of_its_oxygens_on_Si": 0.25, "share_of_its_oxygens_on_Hf": 0.6}, "V": {"effective_coordination_number": 3.96, "oxygen_bond_angstrom": 1.721, "share_of_its_oxygens_on_Si": 0.44, "share_of_its_oxygens_on_Hf": 0.38}}, "Si_O_Si_bridges": 42, "oxygens_on_one_Si": 12, "O_O_bonds": 0}, "structure_from_the_learned_potentials": {"cell_angstrom": [10.5, 10.5, 29.0], "elements": "O Si Si O O Si Si O O Si O O O O O O Si Si O O O O O Si O O O O O Si O O Si Si Si O O O O O Si O Si O O Si O Si O O O O O O Si Si Si O Si O Si O O O O O Si Si Si O O O O O Hf O O O O O Hf O Hf O Hf O O O O Hf O O O O O Hf O Hf Hf O Hf O O Hf Hf O O O O Hf O O Hf O O Hf Hf O Hf Hf O Hf Hf O O O Hf O O O O Hf O Hf O O Hf Hf O O O O O O O O O O O O O V V Ca O O O Ca V Ca Ca O O O O V", "tags": "1000100101101101111100110000111110100111001011001001100111001011001001112222122121212212112222211222212112121122122112121111112121122112221111111111111111111111111111", "positions_angstrom": [[3.405, 3.896, 12.695], [0.858, 0.258, 6.439], [0.683, 7.931, 6.091], [0.767, 7.976, 7.721], [5.262, 4.923, 14.534], [5.648, 7.048, 6.346], [1.409, 3.101, 6.504], [3.27, 6.314, 13.704], [6.904, 7.275, 5.293], [5.152, 1.469, 10.476], [7.897, 9.406, 11.28], [8.52, 2.298, 7.967], [5.687, 0.324, 11.535], [5.125, 5.507, 11.798], [2.857, 6.079, 7.811], [3.715, 1.175, 9.958], [2.001, 7.241, 14.106], [8.524, 3.582, 12.015], [9.672, 7.453, 10.814], [10.189, 9.708, 12.248], [10.346, 3.455, 6.246], [1.143, 9.414, 5.557], [1.779, 9.155, 10.162], [9.415, 9.056, 10.949], [4.306, 6.373, 5.69], [8.108, 4.556, 6.745], [7.948, 8.412, 7.378], [8.141, 2.042, 5.493], [9.622, 2.985, 13.053], [7.563, 2.544, 9.266], [10.274, 1.057, 14.552], [2.608, 6.902, 10.521], [5.644, 6.753, 10.936], [8.178, 8.204, 5.757], [6.324, 9.468, 10.967], [1.36, 10.481, 7.962], [1.685, 6.778, 5.563], [5.264, 2.926, 11.2], [6.263, 9.318, 9.354], [3.182, 9.314, 12.256], [8.206, 0.493, 6.047], [6.148, 6.028, 7.494], [9.457, 2.475, 14.599], [6.993, 0.261, 7.142], [2.903, 4.063, 15.244], [2.273, 8.224, 11.425], [1.627, 2.932, 8.091], [8.802, 3.104, 6.57], [9.958, 9.638, 9.519], [5.395, 8.51, 7.075], [6.852, 3.969, 8.996], [8.352, 2.6, 10.714], [4.874, 6.666, 9.516], [9.749, 0.4, 6.561], [2.838, 5.842, 6.217], [4.292, 4.181, 11.365], [8.707, 6.204, 10.465], [7.219, 6.61, 10.839], [6.639, 9.308, 7.81], [1.596, 1.596, 5.871], [3.692, 4.789, 14.023], [2.412, 4.269, 5.931], [5.487, 8.22, 11.589], [6.374, 1.488, 9.379], [9.667, 7.594, 5.568], [8.064, 9.692, 5.052], [3.38, 6.031, 9.366], [0.899, 9.18, 8.812], [7.376, 5.182, 8.062], [8.613, 5.892, 8.879], [7.858, 2.142, 14.908], [3.427, 4.518, 10.018], [4.579, 6.549, 22.136], [4.249, 8.298, 23.947], [3.1, 10.049, 23.521], [7.058, 4.799, 23.901], [3.392, 0.228, 16.918], [9.502, 8.302, 23.944], [7.1, 10.052, 21.942], [2.523, 8.684, 14.751], [0.436, 1.299, 22.415], [8.419, 8.096, 19.776], [5.693, 4.798, 22.423], [8.655, 5.474, 19.171], [3.103, 3.048, 23.519], [1.805, 4.804, 23.897], [4.88, 4.428, 17.68], [7.106, 6.543, 21.94], [1.173, 6.468, 15.233], [8.77, 2.561, 20.106], [4.576, 3.049, 22.128], [4.575, 10.052, 22.137], [9.827, 6.552, 22.132], [1.804, 1.299, 23.887], [9.501, 4.804, 23.948], [1.434, 10.113, 19.806], [5.058, 9.753, 14.47], [8.356, 6.549, 23.524], [5.691, 1.301, 22.426], [9.499, 1.295, 23.943], [8.354, 3.05, 23.53], [10.482, 5.344, 17.453], [1.851, 3.053, 21.935], [5.254, 3.295, 19.326], [3.451, 2.149, 16.309], [7.106, 3.049, 21.943], [3.136, 9.185, 19.246], [9.827, 3.053, 22.139], [0.589, 8.287, 20.278], [1.637, 3.049, 19.569], [9.821, 10.049, 22.126], [7.06, 8.299, 23.893], [10.436, 6.565, 19.237], [1.851, 10.046, 21.934], [1.855, 6.548, 21.935], [8.914, 4.143, 17.47], [7.042, 6.598, 19.712], [4.245, 1.303, 23.947], [5.433, 5.787, 16.547], [3.103, 6.548, 23.522], [3.377, 3.993, 19.82], [4.363, 0.263, 18.79], [1.893, 5.297, 16.751], [10.024, 2.963, 18.623], [1.87, 6.57, 18.402], [0.755, 9.938, 17.846], [0.442, 4.803, 22.42], [5.791, 5.032, 20.31], [1.808, 8.301, 23.892], [2.702, 1.272, 19.532], [5.824, 8.236, 20.347], [8.354, 10.048, 23.523], [7.057, 1.303, 23.902], [7.26, 9.683, 19.765], [6.098, 9.955, 18.155], [4.247, 4.795, 23.942], [0.44, 8.302, 22.416], [5.689, 8.3, 22.423], [0.615, 4.832, 20.287], [0.385, 1.428, 20.376], [4.859, 2.0, 17.74], [8.411, 0.751, 19.897], [3.624, 6.54, 16.496], [9.758, 7.764, 17.595], [9.12, 4.959, 11.404], [1.35, 7.614, 12.643], [2.124, 3.245, 17.498], [8.087, 10.023, 14.089], [9.886, 3.439, 15.771], [7.213, 3.789, 13.001], [8.557, 10.168, 17.078], [9.926, 9.266, 16.945], [6.597, 3.467, 14.679], [3.345, 6.299, 20.086], [6.428, 6.842, 17.838], [5.507, 1.341, 20.23], [3.032, 0.988, 14.403], [1.709, 1.658, 9.689], [9.682, 10.023, 13.945], [2.64, 8.522, 17.09], [6.588, 0.288, 16.007], [10.274, 8.952, 15.172], [7.236, 4.444, 15.994], [5.338, 2.417, 15.13], [7.4, 3.219, 18.782], [3.532, 9.948, 13.927]]}, "structure_after_r2SCAN": {"cell_angstrom": [10.5, 10.5, 29.0], "elements": "O Si Si O O Si Si O O Si O O O O O O Si Si O O O O O Si O O O O O Si O O Si Si Si O O O O O Si O Si O O Si O Si O O O O O O Si Si Si O Si O Si O O O O O Si Si Si O O O O O Hf O O O O O Hf O Hf O Hf O O O O Hf O O O O O Hf O Hf Hf O Hf O O Hf Hf O O O O Hf O O Hf O O Hf Hf O Hf Hf O Hf Hf O O O Hf O O O O Hf O Hf O O Hf Hf O O O O O O O O O O O O O V V Ca O O O Ca V Ca Ca O O O O V", "tags": "1000100101101101111100110000111110100111001011001001100111001011001001112222122121212212112222211222212112121122122112121111112121122112221111111111111111111111111111", "positions_angstrom": [[3.366, 3.712, 12.492], [0.858, 0.258, 6.439], [0.683, 7.931, 6.091], [0.767, 7.976, 7.721], [5.23, 4.633, 14.356], [5.648, 7.048, 6.346], [1.409, 3.101, 6.504], [3.22, 6.054, 13.565], [6.904, 7.275, 5.293], [5.182, 1.38, 10.43], [7.926, 9.371, 11.251], [8.52, 2.298, 7.967], [5.701, 0.254, 11.513], [5.127, 5.407, 11.737], [2.857, 6.079, 7.811], [3.748, 1.08, 9.91], [1.982, 6.996, 14.009], [8.591, 3.501, 11.935], [9.677, 7.406, 10.763], [10.259, 9.604, 12.174], [10.346, 3.455, 6.246], [1.143, 9.414, 5.557], [1.778, 9.03, 10.142], [9.427, 9.004, 10.896], [4.306, 6.373, 5.69], [8.108, 4.556, 6.745], [7.948, 8.412, 7.378], [8.141, 2.042, 5.493], [9.695, 2.823, 12.913], [7.548, 2.526, 9.239], [10.307, 0.856, 14.446], [2.536, 6.721, 10.493], [5.667, 6.684, 10.931], [8.178, 8.204, 5.757], [6.348, 9.395, 10.966], [1.36, 10.481, 7.962], [1.685, 6.778, 5.563], [5.334, 2.837, 11.14], [6.266, 9.271, 9.354], [3.213, 9.069, 12.194], [8.206, 0.493, 6.047], [6.148, 6.028, 7.494], [9.487, 2.269, 14.434], [6.993, 0.261, 7.142], [2.876, 3.755, 15.056], [2.226, 8.05, 11.377], [1.627, 2.932, 8.091], [8.802, 3.104, 6.57], [9.96, 9.634, 9.495], [5.395, 8.51, 7.075], [6.852, 3.969, 8.996], [8.381, 2.534, 10.647], [4.851, 6.694, 9.532], [9.749, 0.4, 6.561], [2.838, 5.842, 6.217], [4.341, 4.075, 11.246], [8.737, 6.139, 10.434], [7.235, 6.49, 10.81], [6.639, 9.308, 7.81], [1.596, 1.596, 5.871], [3.652, 4.532, 13.866], [2.412, 4.269, 5.931], [5.581, 8.133, 11.632], [6.391, 1.438, 9.331], [9.667, 7.594, 5.568], [8.064, 9.692, 5.052], [3.402, 5.972, 9.334], [0.899, 9.18, 8.812], [7.376, 5.182, 8.062], [8.638, 5.871, 8.845], [7.886, 1.911, 14.685], [3.542, 4.424, 9.869], [4.62, 6.178, 21.929], [4.29, 7.927, 23.74], [3.142, 9.678, 23.314], [7.099, 4.428, 23.694], [3.401, -0.1, 16.703], [9.544, 7.931, 23.737], [7.142, 9.681, 21.734], [2.587, 8.401, 14.654], [0.478, 0.928, 22.207], [8.443, 7.758, 19.578], [5.735, 4.427, 22.215], [8.69, 5.11, 19.048], [3.145, 2.677, 23.311], [1.847, 4.433, 23.69], [4.876, 4.076, 17.468], [7.148, 6.172, 21.732], [1.158, 6.213, 15.13], [8.807, 2.222, 19.921], [4.618, 2.678, 21.921], [4.616, 9.68, 21.929], [9.869, 6.181, 21.924], [1.846, 0.928, 23.68], [9.543, 4.433, 23.74], [1.482, 9.76, 19.628], [5.113, 9.533, 14.35], [8.398, 6.178, 23.317], [5.733, 0.93, 22.219], [9.541, 0.924, 23.735], [8.396, 2.679, 23.322], [10.495, 5.023, 17.322], [1.892, 2.682, 21.728], [5.281, 2.936, 19.119], [3.474, 1.833, 16.119], [7.148, 2.678, 21.736], [3.172, 8.835, 19.048], [9.868, 2.682, 21.932], [0.624, 7.942, 20.08], [1.671, 2.684, 19.365], [9.862, 9.678, 21.919], [7.102, 7.928, 23.686], [10.48, 6.203, 19.095], [1.892, 9.675, 21.727], [1.897, 6.177, 21.727], [8.911, 3.842, 17.325], [7.076, 6.247, 19.529], [4.287, 0.932, 23.74], [5.431, 5.464, 16.37], [3.145, 6.177, 23.315], [3.404, 3.641, 19.607], [4.39, -0.09, 18.565], [1.882, 4.962, 16.592], [10.026, 2.615, 18.408], [1.905, 6.208, 18.254], [0.783, 9.612, 17.676], [0.483, 4.432, 22.213], [5.806, 4.683, 20.094], [1.849, 7.93, 23.684], [2.733, 0.918, 19.318], [5.849, 7.877, 20.133], [8.396, 9.677, 23.316], [7.099, 0.932, 23.695], [7.284, 9.334, 19.549], [6.111, 9.589, 17.933], [4.289, 4.424, 23.734], [0.482, 7.932, 22.209], [5.731, 7.929, 22.215], [0.624, 4.438, 20.094], [0.409, 1.062, 20.162], [4.909, 1.646, 17.521], [8.403, 0.425, 19.731], [3.622, 6.202, 16.332], [9.803, 7.417, 17.431], [9.194, 4.889, 11.351], [1.297, 7.444, 12.589], [2.134, 2.903, 17.303], [8.159, 9.762, 14.015], [9.895, 3.231, 15.609], [7.283, 3.693, 12.9], [8.571, 9.82, 16.974], [9.95, 8.931, 16.81], [6.599, 3.216, 14.512], [3.454, 5.946, 19.867], [6.476, 6.461, 17.654], [5.527, 0.972, 20.013], [3.023, 0.743, 14.226], [1.764, 1.684, 9.694], [9.753, 9.805, 13.872], [2.639, 8.164, 16.945], [6.644, 0.033, 15.858], [10.37, 8.698, 15.046], [7.221, 4.155, 15.844], [5.36, 2.128, 14.927], [7.416, 2.879, 18.591], [3.567, 9.694, 13.85]]}, "run_times": ["melt and quench of 2 cells with the learned potential PET-MAD, 64 runs (166 atoms): 2,355 to 5,177 s each on 4 vCPUs (AMD EPYC, Intel Xeon).", "r²SCAN relaxation, 128 runs (166 atoms): 123 to 894 s each on 16 vCPUs (AMD EPYC, Intel Xeon).", "HSE06 single point, 4 runs (166 atoms): 862 to 1,132 s each on 16 vCPUs (Intel Xeon)."]}